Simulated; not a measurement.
{"material": "amorphous SiO₂/largely crystalline HfO₂ with an oxide layer of 50% Mo and 50% Ti", "family": "dipole layers between amorphous silica and largely crystalline hafnia", "design": {"dopant": "Mo", "codopant": "Ti", "share": 50}, "added_cations_1e14_per_cm2": {"Mo": 3.63, "Ti": 3.63}, "method": "Learned potentials made this structure. NEP89 quenched the two films, and PET-MAD relaxed them, and then, with every mass set to 25 u, melted the middle of the stack at 5000 K, held it at 3200 K for 4.5 ps, cooled it to 1400 K in 9 ps and then to 100 K, and relaxed it. r²SCAN at 500 eV (PAW, Γ point, dipole correction) then relaxed it for up to 12 steps, towards 0.12 eV/Å. Atoms tagged 0 stayed where the potentials put them, and those tagged 2 moved as one body. The undoped stacks' and crystalline oxides' values were calculated beforehand in the DFT code, with the same PAW files. A threshold shift is the vacuum step of a blank, which is the same stack with a layer of HfO₂, less this stack's.", "check_against_measurements": "This method missed its check: for six elements, differences between mean shifts were 0.32 V off, where 0.25 was allowed and predicting no change gives 0.44. That supports a large change's direction, and not its size. The other quantities are unchecked. No measured shift was compared for Mo. Measured with Ti alone, in other stacks: about +0.25 V for 1 nm of its oxide (Maeng et al., Applied Physics Letters 96, 082905, 2010).", "limits": "There is no silicon channel, gate metal or fixed charge, and the layer was put at the interface by hand. The potentials have no explicit long-range electrostatics. PET-MAD's energies favour large dipoles more than r²SCAN's do, so it probably exaggerates differences between layers. The slab's free faces can set its gap. The melt's height is fixed by an assumed volume for each oxide, which the added thickness mostly repeats.", "note": "This is one small glass. Its step scatters from glass to glass by 0.6 to 1.2 V, depending on the layer, so only the mean of many is a prediction. A state's shares are as the DFT code divides it among the atoms, and another division would give other shares.", "zero_of_the_shifts": "The blank only adds HfO₂ to HfO₂, which should shift nothing, yet its vacuum step lies 0.26 ± 0.05 V from that of the stack with no layer, for an unknown cause. So the zero of these shifts is unsure by about that much, and those from the blank were mostly more negative than the measured ones.", "threshold_shift_of_all_cells_V": {"mean": -0.268, "standard_error": 0.067, "cells": 127, "mean_from_the_stack_with_no_layer": -0.002}, "r2SCAN": {"vacuum_step_hafnia_less_silica_eV": -0.82, "slab_gap_eV": 2.69, "highest_filled_state_shares": {"Si": 0.0, "O": 0.94, "Hf": 0.04, "Mo": 0.0, "Ti": 0.01}, "lowest_empty_state_shares": {"Si": 0.01, "O": 0.37, "Hf": 0.04, "Mo": 0.54, "Ti": 0.04}, "threshold_shift_V": -0.72, "largest_force_left_eV_per_angstrom": 0.092, "dopants": {"Mo": {"effective_coordination_number": 4.01, "oxygen_bond_angstrom": 1.797, "share_of_its_oxygens_on_Si": 0.06, "share_of_its_oxygens_on_Hf": 0.56}, "Ti": {"effective_coordination_number": 4.18, "oxygen_bond_angstrom": 1.851, "share_of_its_oxygens_on_Si": 0.44, "share_of_its_oxygens_on_Hf": 0.5}}, "Si_O_Si_bridges": 42, "oxygens_on_one_Si": 12, "O_O_bonds": 0}, "structure_from_the_learned_potentials": {"cell_angstrom": [10.5, 10.5, 30.0], "elements": "Si O Si O O O O Si Si Si O Si Si O O O O O Si O O O Si Si O O Si O O Si Si O Si O O O O O Si O O Si O O O O O Si Si O O O O Si Si O O O O O O Si Si O O O O Si O Si O O O Hf Hf O Hf Hf O Hf Hf O O O O O O O O O Hf Hf Hf O O O O O O O Hf Hf Hf Hf O O O O Hf O O O Hf O O Hf O O O O O Hf O O O O O Hf O O O O Hf O Hf Hf Hf Hf O O O O O Hf O O O O O Mo O O O O O O Mo Ti Mo Ti O O O O O O Ti O O O Ti Mo", "tags": "1111100100001101100111010101011000010011100001010010110000011100101110112221112112112111112221111212111212121111121222121121221211121111121112211111111111111111111111111111", "positions_angstrom": [[7.227, 6.893, 9.9], [0.234, 0.581, 12.37], [0.755, 3.724, 10.608], [1.685, 3.388, 11.906], [7.088, 0.676, 9.456], [4.228, 0.771, 6.016], [3.615, 0.023, 8.37], [10.156, 6.564, 10.1], [8.544, 1.323, 6.132], [1.654, 8.799, 6.636], [7.317, 7.693, 6.113], [6.32, 3.353, 6.168], [4.668, 8.043, 11.054], [7.036, 3.31, 9.936], [10.498, 6.438, 8.557], [3.819, 7.511, 9.74], [10.322, 5.074, 10.779], [3.289, 8.769, 6.467], [4.272, 9.977, 6.985], [8.734, 7.33, 10.196], [10.35, 0.298, 14.965], [4.43, 6.93, 12.243], [1.027, 1.058, 5.847], [6.319, 2.077, 9.151], [3.034, 5.487, 8.033], [4.906, 1.858, 9.963], [7.544, 6.204, 6.756], [0.53, 7.503, 11.069], [8.376, 9.32, 7.996], [3.139, 5.95, 12.451], [6.094, 4.461, 10.566], [3.107, 3.1, 7.142], [0.102, 6.146, 6.977], [7.594, 2.522, 5.583], [7.888, 10.376, 5.716], [5.242, 3.843, 11.787], [9.104, 5.886, 6.449], [1.35, 9.315, 8.178], [0.461, 10.117, 13.666], [9.624, 10.478, 10.043], [1.861, 6.633, 13.173], [2.081, 4.222, 7.677], [1.308, 1.248, 7.453], [0.946, 4.78, 6.67], [2.177, 1.953, 5.069], [10.232, 2.451, 10.556], [8.712, 1.345, 7.776], [3.512, 10.204, 13.095], [7.343, 9.203, 6.716], [6.665, 4.953, 6.175], [3.493, 4.836, 13.62], [1.139, 9.95, 5.589], [3.276, 1.26, 12.546], [3.621, 5.895, 9.504], [8.544, 0.18, 8.9], [5.803, 9.532, 7.108], [6.145, 2.661, 7.646], [0.892, 7.412, 6.328], [7.179, 6.339, 8.334], [7.037, 5.68, 10.965], [1.462, 3.76, 9.125], [0.195, 0.93, 10.805], [2.012, 0.276, 8.564], [4.918, 3.121, 5.331], [2.813, 5.482, 10.893], [10.025, 1.533, 5.487], [1.644, 0.68, 10.077], [4.509, 10.074, 16.009], [5.02, 5.08, 9.516], [3.613, 2.255, 5.842], [4.169, 9.423, 11.794], [7.362, 0.893, 15.173], [2.156, 9.582, 23.082], [9.162, 7.911, 24.212], [0.423, 5.474, 22.604], [0.36, 6.172, 20.646], [9.064, 2.595, 22.002], [7.536, 0.42, 19.856], [9.172, 4.485, 23.11], [4.201, 5.338, 18.452], [0.425, 0.58, 19.695], [7.413, 6.666, 24.34], [3.804, 3.233, 18.076], [7.418, 1.061, 21.818], [5.66, 1.519, 23.787], [9.324, 9.826, 19.836], [9.241, 2.798, 15.94], [6.357, 5.615, 14.256], [3.903, 3.631, 21.492], [7.546, 1.348, 17.924], [3.903, 0.183, 23.619], [7.404, 0.183, 23.631], [5.66, 7.919, 24.206], [7.309, 8.887, 21.064], [3.851, 1.185, 21.849], [6.179, 1.265, 12.604], [4.653, 2.793, 14.051], [3.915, 9.105, 24.922], [1.18, 8.81, 19.623], [9.163, 1.515, 23.802], [2.336, 7.246, 20.332], [2.34, 1.996, 17.499], [5.755, 2.337, 17.966], [3.923, 5.478, 22.602], [6.051, 4.296, 18.548], [2.162, 1.519, 23.784], [7.492, 6.174, 20.648], [2.151, 7.012, 22.406], [7.613, 5.616, 18.667], [5.858, 1.787, 19.903], [4.27, 5.352, 16.391], [2.254, 5.331, 19.198], [2.252, 2.52, 21.991], [5.673, 4.492, 23.099], [1.59, 2.433, 19.628], [0.402, 0.181, 23.63], [5.653, 7.011, 22.4], [3.912, 6.664, 24.343], [7.622, 8.076, 14.494], [0.408, 9.101, 24.931], [0.603, 8.476, 16.959], [5.566, 7.881, 20.454], [7.402, 9.104, 24.931], [9.175, 6.147, 13.506], [2.172, 4.489, 23.101], [0.413, 6.66, 24.349], [7.384, 3.579, 21.576], [7.428, 5.475, 22.602], [0.377, 3.644, 21.474], [3.034, 9.446, 16.344], [0.101, 1.117, 17.726], [5.662, 9.584, 23.07], [2.524, 2.96, 13.716], [6.312, 9.456, 18.933], [0.584, 4.286, 19.476], [8.948, 7.941, 20.539], [5.583, 2.542, 21.928], [2.159, 7.914, 24.211], [0.825, 4.051, 14.415], [7.734, 3.209, 13.682], [0.643, 0.979, 21.745], [9.166, 7.008, 22.404], [9.156, 9.578, 23.085], [9.087, 0.66, 16.507], [4.545, 0.97, 16.874], [7.367, 6.473, 16.63], [3.799, 8.628, 20.614], [6.114, 3.268, 15.891], [10.254, 8.672, 13.485], [10.416, 4.073, 15.928], [2.062, 9.745, 13.607], [8.414, 7.488, 18.703], [5.718, 6.882, 18.634], [5.61, 8.972, 16.349], [4.159, 6.097, 20.572], [2.99, 7.434, 18.223], [2.008, 8.891, 17.789], [5.002, 4.582, 15.004], [6.569, 2.152, 14.266], [0.16, 7.097, 12.812], [9.241, 1.825, 20.12], [2.255, 2.128, 15.499], [4.505, 10.275, 14.375], [9.286, 4.588, 18.7], [1.043, 3.793, 17.344], [8.305, 9.413, 16.934], [6.929, 8.448, 17.529], [2.275, 0.19, 18.481], [6.187, 8.056, 10.429], [9.578, 5.609, 15.918], [4.834, 2.067, 11.754], [7.873, 6.465, 14.826]]}, "structure_after_r2SCAN": {"cell_angstrom": [10.5, 10.5, 30.0], "elements": "Si O Si O O O O Si Si Si O Si Si O O O O O Si O O O Si Si O O Si O O Si Si O Si O O O O O Si O O Si O O O O O Si Si O O O O Si Si O O O O O O Si Si O O O O Si O Si O O O Hf Hf O Hf Hf O Hf Hf O O O O O O O O O Hf Hf Hf O O O O O O O Hf Hf Hf Hf O O O O Hf O O O Hf O O Hf O O O O O Hf O O O O O Hf O O O O Hf O Hf Hf Hf Hf O O O O O Hf O O O O O Mo O O O O O O Mo Ti Mo Ti O O O O O O Ti O O O Ti Mo", "tags": "1111100100001101100111010101011000010011100001010010110000011100101110112221112112112111112221111212111212121111121222121121221211121111121112211111111111111111111111111111", "positions_angstrom": [[7.319, 6.927, 9.873], [0.313, 0.528, 12.298], [0.773, 3.718, 10.6], [1.726, 3.381, 11.875], [7.096, 0.673, 9.457], [4.228, 0.771, 6.016], [3.615, 0.023, 8.37], [10.222, 6.578, 10.102], [8.544, 1.323, 6.132], [1.654, 8.799, 6.636], [7.317, 7.693, 6.113], [6.32, 3.353, 6.168], [4.771, 8.039, 10.959], [7.138, 3.32, 9.867], [10.498, 6.438, 8.557], [3.917, 7.483, 9.667], [10.388, 5.092, 10.771], [3.289, 8.769, 6.467], [4.272, 9.977, 6.985], [8.817, 7.368, 10.203], [10.672, 0.314, 14.845], [4.57, 6.942, 12.171], [1.027, 1.058, 5.847], [6.36, 2.088, 9.138], [3.034, 5.487, 8.033], [4.945, 1.919, 9.931], [7.544, 6.204, 6.756], [0.672, 7.506, 11.011], [8.376, 9.32, 7.996], [3.308, 5.931, 12.407], [6.196, 4.478, 10.484], [3.107, 3.1, 7.142], [0.102, 6.146, 6.977], [7.594, 2.522, 5.583], [7.888, 10.376, 5.716], [5.385, 3.879, 11.731], [9.104, 5.886, 6.449], [1.35, 9.315, 8.178], [0.652, 10.057, 13.546], [9.648, 10.482, 10.014], [2.059, 6.622, 13.159], [2.081, 4.222, 7.677], [1.308, 1.248, 7.453], [0.946, 4.78, 6.67], [2.177, 1.953, 5.069], [10.228, 2.462, 10.56], [8.712, 1.345, 7.776], [3.661, 10.186, 12.942], [7.343, 9.203, 6.716], [6.665, 4.953, 6.175], [3.666, 4.776, 13.525], [1.139, 9.95, 5.589], [3.392, 1.243, 12.443], [3.704, 5.869, 9.465], [8.544, 0.18, 8.9], [5.803, 9.532, 7.108], [6.145, 2.661, 7.646], [0.892, 7.412, 6.328], [7.179, 6.339, 8.334], [7.112, 5.706, 10.915], [1.469, 3.745, 9.116], [0.213, 0.942, 10.766], [2.012, 0.276, 8.564], [4.918, 3.121, 5.331], [2.934, 5.458, 10.87], [10.025, 1.533, 5.487], [1.664, 0.721, 10.056], [4.805, 9.904, 15.775], [5.096, 5.049, 9.435], [3.613, 2.255, 5.842], [4.271, 9.436, 11.62], [7.674, 0.737, 14.923], [2.568, 9.324, 22.786], [9.574, 7.652, 23.917], [0.835, 5.216, 22.308], [0.699, 5.912, 20.336], [9.481, 2.347, 21.733], [7.905, 0.19, 19.59], [9.584, 4.226, 22.814], [4.579, 5.104, 18.231], [0.789, 0.352, 19.422], [7.825, 6.408, 24.044], [4.169, 3.044, 17.851], [7.827, 0.814, 21.534], [6.072, 1.26, 23.491], [9.691, 9.622, 19.553], [9.352, 2.759, 15.881], [6.622, 5.431, 13.991], [4.319, 3.39, 21.194], [7.862, 1.159, 17.7], [4.315, -0.075, 23.324], [7.816, -0.076, 23.335], [6.072, 7.661, 23.91], [7.729, 8.615, 20.781], [4.259, 0.939, 21.563], [6.377, 1.225, 12.398], [4.876, 2.703, 13.851], [4.327, 8.847, 24.627], [1.488, 8.509, 19.358], [9.575, 1.256, 23.507], [2.713, 7.011, 20.054], [2.7, 1.776, 17.27], [6.08, 2.148, 17.741], [4.335, 5.219, 22.307], [6.455, 4.09, 18.28], [2.574, 1.26, 23.489], [7.989, 5.876, 20.324], [2.563, 6.754, 22.11], [7.986, 5.448, 18.344], [6.223, 1.569, 19.657], [4.592, 5.203, 16.185], [2.657, 5.047, 19.04], [2.669, 2.269, 21.683], [6.085, 4.233, 22.804], [2.009, 2.184, 19.401], [0.814, -0.078, 23.334], [6.065, 6.753, 22.104], [4.324, 6.406, 24.047], [7.795, 7.937, 14.204], [0.82, 8.842, 24.635], [0.938, 8.232, 16.671], [5.94, 7.677, 20.189], [7.814, 8.845, 24.635], [9.415, 6.038, 13.269], [2.584, 4.23, 22.805], [0.825, 6.402, 24.054], [7.798, 3.326, 21.297], [7.84, 5.217, 22.306], [0.78, 3.4, 21.193], [3.373, 9.176, 16.085], [0.434, 0.992, 17.503], [6.074, 9.325, 22.775], [2.648, 2.924, 13.635], [6.666, 9.249, 18.676], [0.973, 4.045, 19.195], [9.382, 7.7, 20.229], [5.994, 2.302, 21.661], [2.571, 7.656, 23.915], [1.015, 3.854, 14.549], [8.04, 3.062, 13.464], [1.015, 0.731, 21.46], [9.578, 6.749, 22.109], [9.568, 9.32, 22.789], [9.372, 0.578, 16.329], [4.829, 0.764, 16.691], [7.589, 6.364, 16.365], [4.16, 8.408, 20.327], [6.385, 3.098, 15.656], [10.395, 8.63, 13.464], [10.524, 4.029, 16.015], [2.233, 9.659, 13.429], [8.784, 7.307, 18.398], [6.112, 6.665, 18.395], [5.963, 8.853, 16.073], [4.574, 5.888, 20.292], [3.314, 7.157, 17.955], [2.337, 8.626, 17.511], [5.264, 4.445, 14.77], [6.868, 2.023, 14.064], [0.368, 7.078, 12.755], [9.628, 1.643, 19.826], [2.618, 1.899, 15.308], [4.728, 10.202, 14.163], [9.762, 4.466, 18.122], [1.446, 3.574, 17.16], [8.668, 9.269, 16.673], [7.294, 8.292, 17.235], [2.572, -0.085, 18.204], [6.286, 8.095, 10.357], [9.8, 5.611, 15.676], [4.969, 2.096, 11.732], [8.1, 6.344, 14.565]]}, "run_times": ["melt and quench of 2 cells with the learned potential PET-MAD, 64 runs (172 atoms): 2,129 to 6,232 s each on 4 vCPUs (AMD EPYC, Intel Xeon).", "r²SCAN relaxation, 128 runs (172 atoms): 163 to 1,168 s each on 16 vCPUs (AMD EPYC, Intel Xeon).", "HSE06 single point, 4 runs (172 atoms): 788 to 1,011 s each on 16 vCPUs (AMD EPYC)."]}